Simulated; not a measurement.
{"formula": "ZrFe2SiP", "space_group": "I4mm", "property": "plasma frequency and Fermi velocity", "method": {"name": "r²SCAN", "program": "The DFT code and BoltzTraP2 26.3.1", "known_error": "In our tests on 28 metals, its plasma frequencies missed the measured ones by 13% in the median and were mostly too high, most of all in the magnets Fe and FeSn, at 1.7 and 2.6 times the measured."}, "notes": ["BoltzTraP2 interpolated the bands from 147 irreducible k-points. The sums over the Fermi surface are at 300 K, without spin–orbit coupling. The plasma frequency is Drude's, unscreened. All electrons are taken to have one mean free path λ, which isn't calculated. Correlations that make electrons heavier are left out.", "These are the figures of the magnetic order that is given, and can change much with that order.", "The remaining notes are on the crystal's structure and ground state.", "r²SCAN puts the magnetic metals Cr, Fe and Co too low in energy beside many of their compounds, so one that has been made can seem unstable, most of all where that element is among its competing phases."], "caution": "The crystal's structure or ground state is in some doubt; see the notes after the results.", "structure": {"cell": {"a": 3.78, "c": 9.203}, "sites": [["Zr", "2a", 0, 0, 0], ["Fe", "4b", 0, 0.5, 0.2457], ["Si", "2a", 0, 0, 0.3739], ["P", "2a", 0, 0, 0.6293]], "relaxed_in": "r²SCAN", "starting_structure": "a calculated one from the Open Quantum Materials Database"}, "values": {"plasma_frequency_eV": 2.97, "rms_fermi_velocity_1e5_m_per_s": 3.02, "resistivity_times_mean_free_path_1e-16_ohm_m2": 19.2, "lowest_plasma_frequency_eV": 2.54, "highest_plasma_frequency_eV": 3.16, "resistivity_times_mean_free_path_along_best_axis_1e-16_ohm_m2": 16.5, "resistivity_times_mean_free_path_along_worst_axis_1e-16_ohm_m2": 28.4}, "ground_state": {"method": "r²SCAN", "program": "dft", "energy_above_hull_meV_per_atom": 79, "magnetic_order": "antiferromagnetic"}, "notes_on_the_results": {"notes": ["The plasma frequency is 3.16 eV in the ab plane and 2.54 along c, with a root mean square of 2.97. On their own k-mesh, these sums have 0.48 states per eV and atom at the Fermi level.", "The resistivity times λ is 16.5 × 10⁻¹⁶ Ω m² in the ab plane and 28.4 along c, with a harmonic mean of 19.2.", "The remaining notes are on the crystal's structure and ground state.", "DFT often gives a metal weak moments that the real one lacks, so this one's may not be real."]}, "run_times": {"this_property": ["r²SCAN single point with band energies, 3 runs (10 atoms, 648 k-points, spin-polarised): from 18 s (bands at 72 k-points) to 40 s (bands at 320 k-points) on 16 vCPUs (AMD EPYC), summing to 84 s.", "BoltzTraP2, band interpolation and Boltzmann transport, 2 runs (10 atoms, 16 bands): 3 s (72 irreducible k-points) and 3 s (147 irreducible k-points) on 4 vCPUs (AMD EPYC).", "Together these used 23 vCPU-minutes."]}}